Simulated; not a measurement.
{"series": "Al(N(CH3)2)(CH3O)* → Al(N(CH3)2)* + CH3O*, on the clean faces of conductors", "what_changes": "the face", "about": "These values are gathered from the members' own records, and the series may have further members that aren't given here. A pair of members is compared in the methods that have both. The methods disagree on it if two put it in opposite orders, each by more than any stated margin, and it's otherwise too close to tell if one is within that margin. Signs are counted likewise. A percentage is null where the mean size is within the margin. Agreement between methods doesn't show that they're right.", "quantities": [{"quantity": "the reaction's energy, in eV", "methods_and_checks": ["Plane-wave PAW DFT. rev-vdW-DF2 made the structures and vibrations, from starts that learned potentials proposed, and r²SCAN+rVV10, optB88-vdW and RPBE are single points on those structures. optB88-vdW is close kin to rev-vdW-DF2, so their agreement shows little, and RPBE has no dispersion, so it binds large fragments too weakly. A star marks what is adsorbed. Each fragment is alone in its cell on a clean face, where a film that grows is crowded and rough. Energies are electronic, with no zero-point energy unless they say so. Against 9 binding energies of H, O and small molecules on Ru, Rh and Ir, derived from measurements, the mean absolute error was 0.33 eV (29% of the mean size) in rev-vdW-DF2, 0.49 (43%) in r²SCAN+rVV10, 0.33 (29%) in optB88-vdW and 0.29 (25%) in RPBE. In rev-vdW-DF2, all of them were too strong. RPBE's error is mostly that of NH₃ and two alkanes, which it binds too weakly or not at all. In rev-vdW-DF2, 7 differences between them of over 0.2 eV (0.61 on average) were 25% off, and 100% had the right sign. So rev-vdW-DF2 missed our pass mark (0.2 eV and 25%, with differences under 50% off and 85% right in sign). Trends between faces are barely tested. No measured case had a halogen, a precursor or a large ligand, or was on Mo or a compound. In all 26 whole reactions that were checked against tabulated enthalpies (of metal halides, carbonyls and RuO₄), all four methods put the way from the gaseous precursor to the film too far uphill, by a mean 1.6 to 1.9 eV a molecule (47% to 57% of the mean size). Their spread doesn't show this error, and how it's shared among the steps is unknown."], "members": [{"member": "Al₃Ta(110)", "rev-vdW-DF2": 0.52, "r²SCAN+rVV10": 0.61, "optB88-vdW": 0.52, "RPBE": 0.56}, {"member": "D0₂₃-ZrAl₃(110)", "rev-vdW-DF2": 0.13, "r²SCAN+rVV10": 0.08, "optB88-vdW": 0.16, "RPBE": 0.15}], "agreement": {"margin": 0.05, "all methods but RPBE": {"on_each_member's_sign": {"agree": 2, "disagree": 0}, "on_each_pair's_order": {"agree": 1, "disagree": 0}}, "all methods": {"on_each_member's_sign": {"agree": 2, "disagree": 0}, "on_each_pair's_order": {"agree": 1, "disagree": 0}}, "r²SCAN+rVV10 against rev-vdW-DF2": {"on_each_member's_sign": {"agree": 2, "disagree": 0}, "on_each_pair's_order": {"agree": 1, "disagree": 0}, "mean_difference": 0.02, "mean_absolute_difference_as_percent_of_the_mean_size": 21.5, "mean_absolute_difference_in_changes_between_members_as_percent_of_their_mean_size": 35.9}, "optB88-vdW against rev-vdW-DF2": {"on_each_member's_sign": {"agree": 2, "disagree": 0}, "on_each_pair's_order": {"agree": 1, "disagree": 0}, "mean_difference": 0.015, "mean_absolute_difference_as_percent_of_the_mean_size": 4.6, "mean_absolute_difference_in_changes_between_members_as_percent_of_their_mean_size": 7.7}, "RPBE against rev-vdW-DF2": {"on_each_member's_sign": {"agree": 2, "disagree": 0}, "on_each_pair's_order": {"agree": 1, "disagree": 0}, "mean_difference": 0.03, "mean_absolute_difference_as_percent_of_the_mean_size": 9.2, "mean_absolute_difference_in_changes_between_members_as_percent_of_their_mean_size": 5.1}}}, {"quantity": "the barrier, as the rise from the reactants to the highest of them, the top and the products, in eV", "methods_and_checks": ["Plane-wave PAW DFT. rev-vdW-DF2 made the structures and vibrations, from starts that learned potentials proposed, and r²SCAN+rVV10, optB88-vdW and RPBE are single points on those structures. optB88-vdW is close kin to rev-vdW-DF2, so their agreement shows little, and RPBE has no dispersion, so it binds large fragments too weakly. A star marks what is adsorbed. Each fragment is alone in its cell on a clean face, where a film that grows is crowded and rough. Energies are electronic, with no zero-point energy unless they say so. Against 15 barriers of small molecules on Ru, Rh, Ir and NiAl, derived from measurements (three are those of functionals that match molecular beams, one of them RPBE), the mean absolute error was 0.41 eV (46% of the mean size) in rev-vdW-DF2, 0.50 (55%) in r²SCAN+rVV10, 0.35 (39%) in optB88-vdW and 0.16 (18%) in RPBE. On average rev-vdW-DF2 put the 7 from the gas 0.56 eV (77%) too low, the 5 splittings on the surface 0.29 eV (31%) too low and the 3 recombinations 0.28 eV (22%) too high. In rev-vdW-DF2, 29 differences between them of over 0.2 eV (0.87 on average) were 58% off, and 86% had the right sign. So rev-vdW-DF2 missed our pass mark (0.2 eV and 25%, with differences under 50% off and 85% right in sign). RPBE met it. Trends between faces are barely tested. No measured case had a halogen, a precursor or a large ligand, or was on Mo or a silicide. In all 26 whole reactions that were checked against tabulated enthalpies (of metal halides, carbonyls and RuO₄), all four methods put the way from the gaseous precursor to the film too far uphill, by a mean 1.6 to 1.9 eV a molecule (47% to 57% of the mean size). Their spread doesn't show this error, and how it's shared among the steps is unknown."], "members": [{"member": "Al₃Ta(110)", "rev-vdW-DF2": 0.57, "r²SCAN+rVV10": 0.73, "optB88-vdW": 0.59, "RPBE": 0.69}, {"member": "D0₂₃-ZrAl₃(110)", "rev-vdW-DF2": 0.79, "r²SCAN+rVV10": 0.81, "optB88-vdW": 0.79, "RPBE": 0.75}], "agreement": {"margin": 0.05, "all methods but RPBE": {"on_each_member's_sign": {"agree": 2, "disagree": 0}, "on_each_pair's_order": {"agree": 1, "disagree": 0}}, "all methods": {"on_each_member's_sign": {"agree": 2, "disagree": 0}, "on_each_pair's_order": {"agree": 1, "disagree": 0}}, "r²SCAN+rVV10 against rev-vdW-DF2": {"on_each_member's_sign": {"agree": 2, "disagree": 0}, "on_each_pair's_order": {"agree": 1, "disagree": 0}, "mean_difference": 0.09, "mean_absolute_difference_as_percent_of_the_mean_size": 13.2, "mean_absolute_difference_in_changes_between_members_as_percent_of_their_mean_size": 63.6}, "optB88-vdW against rev-vdW-DF2": {"on_each_member's_sign": {"agree": 2, "disagree": 0}, "on_each_pair's_order": {"agree": 1, "disagree": 0}, "mean_difference": 0.01, "mean_absolute_difference_as_percent_of_the_mean_size": 1.5, "mean_absolute_difference_in_changes_between_members_as_percent_of_their_mean_size": 9.1}, "RPBE against rev-vdW-DF2": {"on_each_member's_sign": {"agree": 2, "disagree": 0}, "on_each_pair's_order": {"agree": 1, "disagree": 0}, "mean_difference": 0.04, "mean_absolute_difference_as_percent_of_the_mean_size": 11.8, "mean_absolute_difference_in_changes_between_members_as_percent_of_their_mean_size": 72.7}}}]}